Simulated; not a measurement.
{"material": "amorphous Ge₃₄Te₅₇S₉", "family": "selector and phase-change alloys", "design": {"base": "Te", "second": "Ge", "second_percent": 34, "third": "S", "third_percent": 9, "fourth": null, "fourth_percent": 0}, "nominal_atomic_percent": {"Ge": 34.0, "S": 9.0, "Te": 57.0}, "method": "One cell of this glass, which learned potentials quenched from the melt and DFT then relaxed. One cell's values scatter about the glass's. The melts were cooled under a load, which was chosen to bring six trial glasses near their measured densities. So fast a quench leaves more disorder than a real glass has, and the composition may really crystallise or unmix. VASP then calculated the cells in r²SCAN+rVV10 at one k-point, without spin. A cell counts as relaxed if no force is over 0.15 eV/Å. A learned potential proposes how the ions follow a strain or a field, and directions in which it slides are pinned. That can leave one cell's modulus a fifth too high. The moduli are Voigt's averages, an upper bound. Neighbours are counted within 0.4 Å of the sum of their covalent radii but not across four-membered rings, and their means are over the atoms. The mean bond length averages each kind of bond's median. The formation energy is from the elements' crystals and molecules, whose runs had their own cutoff and k-meshes, with no correction. The electrons' responses are plain r²SCAN's. The spectrum is of independent electrons on a finer mesh, with the empty bands raised by HSE06's shift. Tauc's line is fitted where α is 100,000 to 400,000 per cm. The index is at 1550 nm, from that spectrum alone. The index leaves out the defects' absorption, below the Tauc gap or under 0.25 eV in r²SCAN. A nearly gapless cell's index can be a fifth from the others'.", "check_against_measurements": {"summary": "Against measurements on chalcogenide films and glasses, this method's mean error, and its root-mean-square error in a change, were: density 3% low and 4% (32 cases, and 1 with no value); Young's modulus 14% low and 20% (32 cases); index 7% high and 11% (18 cases); dielectric constant κ 4% high and 24% (8 cases, and 2 with no value); Tauc gap 22% low and 29% (27 cases). Over amorphous materials of all sorts, they were 1% high and 2% for 50 bond lengths, and 1% high and 13% for 53 coordination numbers. Between like materials the Tauc gap did no better than predicting no change. There were too few cases to judge dielectric constant κ. No formation energy or thermal conductivity was compared.", "properties": {"density": {"bar": "met", "least_change_taken_as_resolved": "10%"}, "Young's modulus": {"bar": "missed, with an error in a change of 20%, against a bar of 13% and 44% for predicting no change", "least_change_taken_as_resolved": "22%"}, "refractive index": {"bar": "missed, with an error in a change of 11%, against a bar of 3.5% and 22% for predicting no change", "least_change_taken_as_resolved": "13%"}, "mean bond length": {"bar": "missed, with an error in a change of 2.7% among films, against a bar of 2% and 22% for predicting no change", "least_change_taken_as_resolved": "4%"}, "mean coordination number": {"bar": "missed, with an error in a change of 13% (15% among films), against a bar of 10% and 69% for predicting no change", "least_change_taken_as_resolved": "17%"}}, "failed": {"Tauc gap, between like materials": "an error in a change of 29%, against a bar of 9% and 24% for predicting no change"}}, "atoms_in_the_cell": {"Ge": 34, "S": 9, "Te": 57}, "density_g_per_cm3": 5.105, "youngs_modulus_gpa": 21.429, "mean_coordination": 2.7, "mean_bond_length_angstrom": 2.606, "formation_energy_ev_per_atom": 0.013, "bulk_modulus_gpa": 16.34, "shear_modulus_gpa": 8.361, "failures": [], "structure_from_the_learned_potential": {"cubic_cell_side_angstrom": 14.812, "positions_angstrom": {"Ge": [[0.014, 4.466, 13.558], [9.422, 13.672, 6.701], [9.212, 7.329, 8.167], [3.248, 12.998, 6.694], [10.718, 5.851, 12.725], [7.452, 1.61, 6.417], [4.412, 11.307, 9.94], [5.775, 0.503, 9.05], [11.564, 7.129, 9.248], [8.387, 3.165, 12.578], [10.924, 14.109, 2.714], [8.158, 12.454, 4.829], [3.848, 6.489, 5.41], [6.08, 11.002, 5.267], [11.505, 11.019, 8.916], [12.632, 14.255, 9.035], [5.795, 3.373, 5.479], [8.436, 9.642, 2.754], [2.416, 9.559, 6.841], [4.423, 4.785, 13.365], [9.374, 7.695, 13.87], [9.465, 0.862, 9.625], [1.199, 11.635, 14.811], [13.36, 7.53, 5.673], [4.948, 4.216, 9.451], [14.34, 9.012, 1.985], [8.071, 13.09, 0.826], [13.366, 1.261, 3.247], [0.098, 3.878, 4.633], [0.334, 1.251, 11.19], [8.051, 9.706, 10.758], [5.838, 5.052, 2.329], [11.931, 2.491, 11.848], [4.273, 8.021, 11.928]], "S": [[9.493, 4.619, 11.27], [9.601, 0.911, 5.876], [11.431, 1.523, 2.206], [9.731, 11.099, 3.933], [1.392, 10.256, 1.753], [11.594, 1.405, 9.077], [12.243, 6.869, 11.44], [8.944, 13.608, 8.919], [6.309, 14.516, 6.89]], "Te": [[2.754, 8.858, 4.408], [6.894, 10.779, 1.001], [8.151, 2.844, 8.662], [12.577, 4.938, 8.143], [13.247, 9.094, 8.64], [2.24, 0.419, 5.544], [9.038, 10.068, 8.293], [6.846, 6.99, 13.467], [1.626, 5.528, 6.581], [0.987, 11.639, 7.134], [10.625, 7.58, 5.586], [3.225, 5.619, 10.897], [13.832, 13.446, 3.004], [6.237, 5.31, 7.412], [5.915, 2.958, 11.718], [12.055, 12.669, 10.98], [7.234, 7.334, 10.356], [7.728, 4.747, 4.067], [5.885, 7.428, 1.253], [3.835, 2.253, 8.164], [0.265, 0.205, 8.806], [11.773, 4.096, 14.322], [3.52, 4.725, 3.432], [6.488, 11.631, 11.465], [2.859, 7.344, 14.254], [13.197, 9.758, 4.165], [9.9, 9.942, 12.588], [2.409, 3.023, 14.02], [3.535, 13.704, 9.511], [7.92, 14.462, 3.089], [0.591, 6.97, 12.691], [3.501, 11.761, 13.617], [13.053, 5.594, 3.595], [12.028, 12.79, 6.843], [8.728, 3.547, 0.32], [4.367, 0.049, 3.845], [0.931, 14.055, 1.034], [14.403, 10.615, 13.091], [13.319, 2.003, 5.721], [1.798, 7.629, 8.456], [3.979, 11.96, 3.957], [5.032, 10.048, 7.657], [0.309, 6.523, 1.935], [10.042, 7.829, 1.634], [6.566, 14.472, 13.983], [2.451, 9.956, 11.003], [2.769, 1.017, 12.073], [9.457, 0.761, 12.252], [5.906, 3.008, 0.735], [10.776, 4.834, 6.036], [10.559, 13.1, 0.254], [12.597, 9.668, 0.131], [6.877, 8.597, 4.604], [0.551, 2.572, 2.297], [4.219, 13.895, 0.587], [13.345, 0.323, 12.793], [14.485, 3.755, 10.947]]}}, "structure_relaxed_by_dft": {"cubic_cell_side_angstrom": 14.832, "positions_angstrom": {"Ge": [[0.052, 4.676, 13.526], [8.438, 14.033, 6.731], [9.102, 7.462, 8.048], [3.307, 12.824, 6.742], [10.726, 6.062, 12.731], [7.333, 2.105, 6.498], [4.51, 11.092, 9.781], [5.789, 0.416, 9.268], [11.43, 7.195, 9.134], [8.48, 3.221, 12.66], [11.145, 14.117, 2.809], [8.124, 12.493, 4.738], [3.689, 5.962, 5.108], [6.071, 11.022, 4.935], [11.626, 11.124, 8.746], [12.671, 14.263, 8.916], [5.503, 3.908, 5.754], [8.566, 9.656, 2.828], [2.563, 9.38, 6.709], [4.406, 4.524, 13.572], [9.381, 7.876, 13.911], [9.551, 0.921, 9.578], [1.259, 11.622, 0.157], [13.355, 7.578, 5.736], [4.895, 4.117, 9.73], [14.222, 9.025, 2.019], [8.282, 13.102, 0.848], [13.576, 1.243, 3.326], [14.703, 3.953, 4.745], [0.41, 1.197, 11.213], [8.217, 9.815, 10.759], [5.861, 5.133, 2.3], [12.103, 2.699, 11.717], [4.165, 7.818, 12.018]], "S": [[9.442, 4.773, 11.356], [9.335, 1.069, 5.904], [11.697, 1.492, 2.191], [9.803, 11.13, 4.075], [1.216, 10.354, 2.0], [11.659, 1.432, 8.968], [12.085, 7.179, 11.32], [8.968, 13.668, 8.89], [6.261, 14.813, 6.887]], "Te": [[2.708, 8.407, 4.362], [7.016, 10.826, 1.111], [8.123, 2.941, 8.876], [12.497, 4.969, 8.167], [13.228, 9.073, 8.498], [2.356, 0.36, 5.803], [9.138, 10.197, 8.247], [6.844, 7.246, 13.463], [1.592, 4.938, 6.467], [1.041, 11.425, 6.965], [10.602, 7.51, 5.566], [3.127, 5.421, 11.165], [14.146, 13.484, 3.171], [6.073, 5.531, 7.87], [5.948, 2.867, 11.975], [12.005, 12.699, 10.893], [7.348, 7.46, 10.415], [7.523, 5.052, 4.297], [5.824, 7.52, 1.216], [3.849, 2.134, 8.359], [0.34, 0.01, 8.877], [12.127, 4.358, 14.126], [3.273, 4.968, 2.665], [6.432, 11.527, 11.475], [2.475, 7.598, 14.151], [13.079, 9.791, 4.201], [9.911, 10.208, 12.716], [2.621, 2.532, 14.249], [3.594, 13.494, 9.471], [8.119, 14.548, 3.044], [0.124, 7.224, 12.658], [3.652, 11.266, 14.006], [12.917, 5.619, 3.593], [12.142, 12.837, 6.784], [8.898, 3.444, 0.4], [4.151, 14.711, 3.74], [0.989, 14.103, 0.988], [14.507, 10.788, 13.167], [13.3, 2.032, 5.823], [2.074, 7.523, 8.483], [3.862, 11.962, 3.814], [5.152, 10.067, 7.379], [0.094, 6.49, 1.824], [10.153, 7.914, 1.629], [6.813, 14.321, 13.862], [2.446, 9.501, 10.545], [2.708, 0.588, 12.304], [9.591, 0.854, 12.213], [6.225, 2.963, 0.913], [10.745, 4.737, 6.01], [10.759, 13.217, 0.268], [12.61, 9.776, 0.099], [6.923, 8.581, 4.601], [0.886, 2.641, 2.691], [4.417, 13.794, 0.271], [13.282, 0.418, 12.72], [14.689, 3.739, 10.904]]}}, "run_times": ["melt and quench on a learned NEP in LAMMPS, and an anneal on PET-MAD-S 1.6, 6 runs (100 atoms): 1,023 to 1,437 s each on 4 vCPUs (AMD EPYC).", "r²SCAN+rVV10 relaxation in VASP, 6 runs (100 atoms): 655 to 1,507 s each on 16 vCPUs (AMD EPYC, Intel Xeon).", "r²SCAN response to a field in VASP, 4 runs (100 atoms): 2,412 to 4,969 s each on 16 vCPUs (AMD EPYC, Intel Xeon).", "r²SCAN+rVV10 force constants in VASP, 4 runs (100 atoms): 624 to 947 s each on 16 vCPUs (AMD EPYC, Intel Xeon).", "r²SCAN+rVV10 elastic constants in VASP, 6 runs (100 atoms): 703 to 1,587 s each on 16 vCPUs (AMD EPYC, Intel Xeon).", "HSE06 levels in VASP, 4 runs (100 atoms): 206 to 367 s each on 16 vCPUs (AMD EPYC).", "r²SCAN optical spectrum in VASP, 4 runs (100 atoms): 651 to 1,021 s each on 16 vCPUs (AMD EPYC, Intel Xeon)."]}